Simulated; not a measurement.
{"formula": "SiO2", "space_group": "I-42d", "property": "spin–orbit splittings at the band edges", "method": {"name": "r²SCAN with spin–orbit coupling", "program": "dft", "known_error": "In our tests on 11 semiconductors with no atom heavier than tellurium, r²SCAN's split-off energies were typically 5% under the measured ones (in Carrier and Wei, arXiv:cond-mat/0403409), while its gaps are usually too narrow, and its spin splittings have had only one test against measurement (Sakano et al., arXiv:1205.3005)."}, "notes": ["The bands, and so the gap, were made self-consistent with spin–orbit coupling, with no atom moved.", "The remaining notes are on the crystal's structure and ground state.", "A real form can lie above another if it is made at high pressure or temperature. DFT can also misrank two forms, as r²SCAN puts rutile above anatase, and hcp Co above bcc.", "The gap in r²SCAN is typically 20 to 30% too narrow, by our tests."], "caution": "The crystal's structure or ground state is in some doubt; see the notes after the results.", "structure": {"cell": {"a": 4.946, "c": 7.314}, "sites": [["Si", "4a", 0, 0, 0], ["O", "8d", 0.0981, 0.25, 0.125]], "relaxed_in": "r²SCAN", "starting_structure": "a calculated one from the Open Quantum Materials Database"}, "values": {"r²SCAN_gap_without_the_coupling_eV": 6.56, "r²SCAN_gap_with_the_coupling_eV": 6.55, "valence_top_at": "Γ", "conduction_bottom_at": "Γ", "valence_spin_splitting_meV": 0, "valence_spin_splitting_coefficient_α_eV_Å": "under 0.05", "conduction_spin_splitting_meV": 0, "conduction_spin_splitting_coefficient_α_eV_Å": "under 0.05"}, "measured": ["Measured on SiO2 (phase not stated): band gap 9.0 eV (300 K).", "Measured on SiO2 (phase not stated): band gap 8.8 eV (approximate value).", "Measured on SiO2 (quartz, P3121): band gap 9.0 eV (approximate)."], "ground_state": {"method": "r²SCAN", "program": "dft", "energy_above_hull_meV_per_atom": 6, "magnetic_order": "none"}, "notes_on_the_results": {"notes": ["Without the coupling, neither edge is a threefold level that lies clear of the other bands, so no split-off energy is given.", "Spins at the valence edge: the band's two branches lie within 1 meV of each other. Near Γ they have no splitting that is linear in k, or one with a coefficient under 0.05 eV Å. The fit gives about 0.005, which is too small to be resolved here.", "Spins at the conduction edge: the band's two branches lie within 1 meV of each other. Near Γ they have no splitting that is linear in k, or one with a coefficient under 0.05 eV Å.", "The remaining notes are on the crystal's structure and ground state.", "The crystal's relaxation began in space group Cc with 6 atoms in the primitive cell, and ended within 0.03 Å of the higher symmetry of space group I-42d.", "The crystal lies 6 meV per atom above another structure of this formula, a measured one (COD 9005017) in space group P3_221."]}, "run_times": {"this_property": ["r²SCAN+SOC single point with band energies (6 atoms, 5×5×5 k-mesh, with a search for the band edges over many further k-points): 11 s on 16 vCPUs (Intel Xeon)."]}}